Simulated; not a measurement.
{"formula": "RbSc(SeO3)2", "space_group": "P6_3mc", "property": "relaxed structure and ground state", "method": {"name": "r²SCAN", "program": "VASP 6.6.1", "in_general": "The crystal is relaxed with density functional theory in VASP, a plane-wave PAW code, using r²SCAN, a meta-GGA functional, with spin. DFT starts from a learned potential's guess (PET-MAD or PET-OMat) where that lies near the starting structure, and from the starting structure too where the guess goes far. A few collinear magnetic orders are tried wherever a moment survives, and the relaxation keeps the starting symmetry unless such an order lowers it. All this is at 0 K, for perfectly ordered crystals, without zero-point energy, spin–orbit coupling, a Hubbard U or long-range dispersion forces. VASP gives the energies, forces and stresses, and our own optimiser moves the atoms and the cell, with the stress corrected for the finite cutoff."}, "structure": {"cell": {"a": 5.622, "c": 12.27}, "sites": [["Rb", "2b", "1/3", "2/3", 0], ["Sc", "2b", "1/3", "2/3", 0.3093], ["Se", "2a", 0, 0, 0.3439], ["Se", "2b", "1/3", "2/3", 0.6525], ["O", "6c", 0.156, 0.844, 0.4083], ["O", "6c", 0.4906, 0.5094, 0.7119]], "relaxed_in": "r²SCAN", "starting_structure": "a measured one from the Crystallography Open Database", "before_relaxation": {"space_group": "P6_3mc", "cell": {"a": 5.593, "c": 12.233}, "sites": [["Rb", "2b", "1/3", "2/3", 0], ["Sc", "2b", "1/3", "2/3", 0.31], ["Se", "2a", 0, 0, 0.346], ["Se", "2b", "1/3", "2/3", 0.6551], ["O", "6c", 0.1559, 0.8441, 0.4097], ["O", "6c", 0.4894, 0.5106, 0.7129]]}}, "values": {"volume_Å3_per_atom": 16.79, "density_g_per_cm3": 3.8, "formation_energy_eV_per_atom": -1.895, "cohesive_energy_eV_per_atom": 4.56, "band_gap_eV": 4.72, "least_direct_gap_eV": 4.73, "magnetic_order": "none"}, "measured": ["Measured at 298 K: a = 5.593 Å and c = 12.233 Å (Song and Ok, Inorganic Chemistry, 2015; COD 4342920). The relaxed volume is 1.4% larger. In the measured cell, the relaxed fractional coordinates put every atom within 0.02 Å of its measured place."], "notes_on_the_results": {"notes": ["Relaxed RbSc(SeO₃)₂: space group P6_3mc, 20 atoms in the primitive cell, 16.79 Å³ per atom, 3.80 g/cm³", "Neighbours: Rb has 9 O (6 at 3.03 and 3 at 3.11 Å). Sc has 6 O (3 at 2.09 and 3 at 2.11 Å) [ScO₆ octahedron]. Se1 has 3 O at 1.71 Å [SeO₃ trigonal pyramid]. Se2 has 3 O at 1.70 Å [SeO₃ trigonal pyramid]. O1 has 1 Se at 1.71 Å, 1 Sc at 2.11 Å (Se–O–Sc 117°) and 2 Rb at 3.03 Å. O2 has 1 Se at 1.70 Å, 1 Sc at 2.09 Å (Se–O–Sc 171°) and 1 Rb at 3.11 Å. The shortest Rb–Sc distance is 3.79 Å.", "Formation energy: −1.895 eV per atom, from bcc Rb (space group Im-3m), hcp Sc (space group P6_3/mmc, ferromagnetic in r²SCAN, unlike the real metal; the moments lower it by about 40 meV per atom), trigonal Se (space group P3_121) and O₂ molecules.", "Magnetism: no moments survive from a start with parallel spins.", "Band gap (r²SCAN): 4.72 eV, indirect, from a point near k = (0.12, 0, 0) to Γ. At their nearest, the two edges' k-points lie 0.16 Å⁻¹ apart. The least direct gap is 4.73 eV, at Γ. Here k is in the reciprocal axes of the conventional cell."]}, "run_times": {"this_calculation": ["VASP, r²SCAN single point, 2 runs (20 atoms): 6.3 min (81 k-points) and 6.5 min (32 k-points, spin-polarised, light settings) on 4 vCPUs (Intel Xeon).", "The learned potential PET-OMat, finite-difference Hessian to precondition DFT's relaxation (20 atoms): 10 s on 4 vCPUs (AMD EPYC).", "VASP, r²SCAN relaxation (20 atoms, 32 k-points, 3 steps): 10 min on 4 vCPUs (Intel Xeon).", "VASP, r²SCAN single point with band energies (20 atoms, 32 k-points, bands at 50 k-points): 29 min on 4 vCPUs (Intel Xeon).", "Together these used 3.5 vCPU-hours."]}}